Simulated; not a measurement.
{"material": "ScPdSi", "space_group": "Pnma (62)", "method": "Plane-wave PAW DFT in our DFT code, on a perfect, fully ordered crystal, which may really be disordered, or stable only at another pressure or temperature. The main method, r²SCAN, relaxed it at 0 K within its space group, and searched its primitive cell for a lower electronic or magnetic state. Its Fermi surface is in r²SCAN, PBEsol, LAK (the meta-GGA of Lebeda, Aschebrock and Kümmel), HSE06 and r²SCAN with spin–orbit coupling, all from that structure and any moments, with no further search. Spin–orbit coupling is left out unless it's named. The interpolated bands were cut into sheets at a row of energies, for a thermal mean at 295 K, and Chambers's formula was summed over the electrons' semiclassical orbits on them, without magnetic breakdown. Except in any section on phonons, the scattering isn't calculated. Every state is assumed to have either the same mean free path λ or the same relaxation time, whose size then cancels from the weak-field Hall coefficient.", "definitions": "The Hall tensor R is that of E = (R B) × J, and is negative for electrons. Its mean is a third of its trace. The Hall density is 1/|eR|, from that mean, and counts the carriers only for a single round pocket. ρλ is the resistivity times an equal path, and its mean is that of the mean conductivity. The Hall mobility is the size of the mean R over the mean resistivity, so in an anisotropic metal it mixes directions. It's left out where the anisotropy is extreme, or puts it above the mobility for every choice of axes. The ballistic conductance is per area of the named plane. x lies along a, y in the plane of a and b, and z at right angles to both.", "tests": "Our tests, as shares of a Hall tensor's largest component (or of 0.5e-10 m³/C, if that is more), for assumed scattering: in the main method, finer meshes and sheets moved about 4,000 metals' tensors at 0 K by a median 0.3%, about one in 100 by over 10%, and the worst by 56%. Our own sum over the triangles stands in for the orbits where the usual sheets failed, where ρλ differs over tenfold between directions, or where the tensors at 0 and 295 K lie very far apart. In PBEsol, VASP with BoltzTraP2 repeated 131 cells of up to 8 atoms within a median 2.5% for equal paths and 5% for equal times, though a tenth were over about 20% off, and the worst 73%. The finer settings moved the mean transverse magnetoresistance at 100 T nm by a median 0.3% of itself and up to 20%, where it's over 0.001%. HSE06's k-mesh is twice as coarse as the others', and neither it nor the phonons' meshes were tested.", "lab_check": "Our Hall coefficients missed their lab check, which was fixed beforehand for equal paths. In 15 nonmagnetic compounds at room temperature, two of them silicides and none an aluminide, the main method's differed from the measured ones by a median 59%, with one sign wrong, and 5 of 14 elements' signs were wrong too. For equal times the compounds' differed by 57%, with no sign wrong. With the phonons' own scattering they differed by 39%, with no sign wrong, in the 14 that gave a value. Most of the measurements are of films or were read off figures, and three doubtful ones were left out. Other studies of three of our worst misses, which we looked for only afterwards, differ from those used by up to tenfold and lie nearer to ours, so these figures may overstate our errors up to twofold.", "series": ["Crystals in Pnma with 4 Pd, 4 Si and 4 X in the primitive cell: Hall coefficients", "Crystals in Pnma with 4 Sc, 4 Si and 4 X in the primitive cell: Hall coefficients"], "doubts": ["Some of these results are doubtful; see the notes after them."], "with_the_phonons'_scattering": "Its phonons weren't calculated, so its stability is unchecked too.", "Hall_coefficient_at_295_K_for_assumed_scattering_1e-10_m3_C": {"r²SCAN": {"equal_mean_free_paths": {"field along a": 2.96, "field along b": 0.83, "field along c": 3.16, "mean": 2.32}, "equal_relaxation_times": {"field along a": 5.15, "field along b": 2.94, "field along c": 4.63, "mean": 4.24}}, "PBEsol": {"equal_mean_free_paths": {"field along a": 2.95, "field along b": -0.352, "field along c": 3.13, "mean": 1.91}, "equal_relaxation_times": {"field along a": 4.89, "field along b": 2.6, "field along c": 4.41, "mean": 3.97}}, "LAK": {"equal_mean_free_paths": {"field along a": 2.99, "field along b": 0.63, "field along c": 3.11, "mean": 2.25}, "equal_relaxation_times": {"field along a": 5.16, "field along b": 2.88, "field along c": 4.49, "mean": 4.17}}, "HSE06": {"equal_mean_free_paths": {"field along a": 2.73, "field along b": 4.57, "field along c": 3.09, "mean": 3.46}, "equal_relaxation_times": {"field along a": 4.67, "field along b": 4.02, "field along c": 4.02, "mean": 4.23}}, "r²SCAN with spin–orbit coupling": {"equal_mean_free_paths": {"field along a": 3.0, "field along b": 0.976, "field along c": 3.16, "mean": 2.38}, "equal_relaxation_times": {"field along a": 5.28, "field along b": 3.01, "field along c": 4.68, "mean": 4.32}}}, "its_mean_for_equal_paths": {"sign": "All 5 methods with a value have it positive, though they share that assumption.", "range_across_methods_1e-10_m3_C": 1.55, "as_percent_of_their_mean_size": 63.0}, "from_that_mean": {"r²SCAN": {"sign": "as of holes", "Hall_density_1e22_per_cm3": 2.69, "Hall_density_per_atom": 0.445, "Hall_mobility_for_each_nm_of_path_cm2_V_s": 1.27}, "PBEsol": {"sign": "as of holes", "Hall_density_1e22_per_cm3": 3.27, "Hall_density_per_atom": 0.539, "Hall_mobility_for_each_nm_of_path_cm2_V_s": 1.07}, "LAK": {"sign": "as of holes", "Hall_density_1e22_per_cm3": 2.78, "Hall_density_per_atom": 0.459, "Hall_mobility_for_each_nm_of_path_cm2_V_s": 1.26}, "HSE06": {"sign": "as of holes", "Hall_density_1e22_per_cm3": 1.8, "Hall_density_per_atom": 0.298, "Hall_mobility_for_each_nm_of_path_cm2_V_s": 1.8}, "r²SCAN with spin–orbit coupling": {"sign": "as of holes", "Hall_density_1e22_per_cm3": 2.63, "Hall_density_per_atom": 0.433, "Hall_mobility_for_each_nm_of_path_cm2_V_s": 1.3}}, "by_band_in_r²SCAN_for_equal_paths": {"about": "The bands near the Fermi level, upwards in energy, but for those with next to no part. Two that a screw axis sticks together on a face of the zone count as one.", "bands": [{"percent_of_the_conductivity": 6.6, "part_of_the_mean_Hall_coefficient_1e-10_m3_C": 2.03}, {"percent_of_the_conductivity": 49.1, "part_of_the_mean_Hall_coefficient_1e-10_m3_C": 0.607}, {"percent_of_the_conductivity": 44.3, "part_of_the_mean_Hall_coefficient_1e-10_m3_C": -0.321}]}, "magnetoresistance": {"about": "The rise of the resistivity in a field, in % and to no finer than 0.001, for equal paths. It depends only on the field times the path. A mean is over fields and currents along x, y and z. These values have no lab check.", "transverse_mean": {"r²SCAN": {"100 T nm": 1.6, "1000 T nm": 48.0}, "PBEsol": {"100 T nm": 1.8, "1000 T nm": 48.0}, "LAK": {"100 T nm": 1.7, "1000 T nm": 48.0}, "HSE06": {"100 T nm": 1.2, "1000 T nm": 40.0}, "r²SCAN with spin–orbit coupling": {"100 T nm": 2.3, "1000 T nm": 62.0}}, "longitudinal_mean": {"r²SCAN": {"100 T nm": 0.85, "1000 T nm": 22.0}, "PBEsol": {"100 T nm": 0.95, "1000 T nm": 24.0}, "LAK": {"100 T nm": 0.89, "1000 T nm": 22.0}, "HSE06": {"100 T nm": 0.66, "1000 T nm": 18.0}, "r²SCAN with spin–orbit coupling": {"100 T nm": 0.82, "1000 T nm": 18.0}}, "in_r²SCAN_at_100_T_nm": {"field along x": {"current along x": 1.3, "current along y": 0.18, "current along z": 3.4}, "field along y": {"current along x": 1.7, "current along y": 0.095, "current along z": 2.7}, "field along z": {"current along x": 1.6, "current along y": 0.13, "current along z": 1.2}}}, "Fermi_surface": {"r²SCAN": {"rho_lambda_1e-16_ohm_m2": {"along a": 31.3, "along b": 9.91, "along c": 31.1, "mean": 18.2}, "mean_speed_1e5_m_s": 3.56, "ballistic_conductance_1e15_S_m2": {"(001)": 0.28, "(100)": 0.306, "(010)": 0.613, "(110)": 0.537, "(101)": 0.313, "(011)": 0.556, "(111)": 0.502}}, "PBEsol": {"rho_lambda_1e-16_ohm_m2": {"along a": 29.8, "along b": 10.1, "along c": 28.2, "mean": 17.9}, "mean_speed_1e5_m_s": 3.22, "ballistic_conductance_1e15_S_m2": {"(001)": 0.3, "(100)": 0.318, "(010)": 0.607, "(110)": 0.533, "(101)": 0.327, "(011)": 0.554, "(111)": 0.502}}, "LAK": {"rho_lambda_1e-16_ohm_m2": {"along a": 30.0, "along b": 9.9, "along c": 29.7, "mean": 17.9}, "mean_speed_1e5_m_s": 3.69, "ballistic_conductance_1e15_S_m2": {"(001)": 0.29, "(100)": 0.314, "(010)": 0.618, "(110)": 0.542, "(101)": 0.323, "(011)": 0.561, "(111)": 0.507}}, "HSE06": {"rho_lambda_1e-16_ohm_m2": {"along a": 34.2, "along b": 9.63, "along c": 43.6, "mean": 19.2}, "mean_speed_1e5_m_s": 4.51, "ballistic_conductance_1e15_S_m2": {"(001)": 0.226, "(100)": 0.282, "(010)": 0.613, "(110)": 0.534, "(101)": 0.275, "(011)": 0.548, "(111)": 0.493}}, "r²SCAN with spin–orbit coupling": {"rho_lambda_1e-16_ohm_m2": {"along a": 31.8, "along b": 9.88, "along c": 32.3, "mean": 18.3}, "mean_speed_1e5_m_s": 3.52, "ballistic_conductance_1e15_S_m2": {"(001)": 0.272, "(100)": 0.3, "(010)": 0.612, "(110)": 0.536, "(101)": 0.307, "(011)": 0.554, "(111)": 0.5}}}, "at_0_K": {"Hall_coefficient_1e-10_m3_C": {"r²SCAN": {"equal_mean_free_paths": {"field along a": 2.46, "field along b": 2.36, "field along c": 3.07, "mean": 2.63}, "equal_relaxation_times": {"field along a": 5.16, "field along b": 3.58, "field along c": 4.7, "mean": 4.48}}}, "largest_change_of_a_component_with_finer_meshes_and_sheets_in_r²SCAN": {"equal_mean_free_paths": {"1e-10_m3_C": 0.009, "percent_of_the_largest_component": 0.3}, "equal_relaxation_times": {"1e-10_m3_C": 0.016, "percent_of_the_largest_component": 0.3}}}, "copper_calculated_likewise": {"Hall_coefficient_at_295_K_1e-10_m3_C": {"with_the_phonons'_scattering": {"r²SCAN": -0.399, "PBEsol": -0.389, "RPBE": -0.477}, "equal_mean_free_paths": {"r²SCAN": -0.357, "PBEsol": -0.358, "LAK": -0.35, "HSE06": -0.375}, "equal_relaxation_times": {"r²SCAN": -0.452, "PBEsol": -0.453, "LAK": -0.444, "HSE06": -0.472}}, "transverse_magnetoresistance_at_100_T_nm_percent": {"r²SCAN": 0.027, "PBEsol": 0.027, "LAK": 0.027, "HSE06": 0.028}}, "structure_in_r²SCAN": {"conventional_cell": {"lengths_A": [6.5752, 4.0539, 7.4332], "angles_deg": [90.0, 90.0, 90.0]}, "primitive_vectors_A": [[6.5752, 0.0, 0.0], [0.0, 4.0539, 0.0], [0.0, 0.0, 7.4332]], "fractional_sites": [["Sc", 0.0106, 0.25, 0.1922], ["Sc", 0.4894, 0.75, 0.6922], ["Sc", 0.9894, 0.75, 0.8078], ["Sc", 0.5106, 0.25, 0.3078], ["Pd", 0.1677, 0.25, 0.5716], ["Pd", 0.3323, 0.75, 0.0716], ["Pd", 0.8323, 0.75, 0.4284], ["Pd", 0.6677, 0.25, 0.9284], ["Si", 0.281, 0.25, 0.8909], ["Si", 0.219, 0.75, 0.3909], ["Si", 0.719, 0.75, 0.1091], ["Si", 0.781, 0.25, 0.6091]]}, "notes_on_the_results": {"doubts": ["In HSE06 the program warned of a possible lower state, with a gap or unpaired spins, though true metals can get that warning too. None was searched for.", "In r²SCAN its ρλ differs 3.2-fold between directions, so a polycrystal's Hall coefficient can lie far from this mean."]}, "run_times": ["r²SCAN relaxation of the crystal, with a search for lower electronic states, in our DFT code (12 atoms): 707 s on 32 vCPUs (Intel Xeon).", "r²SCAN Fermi sheets at 295 K, with their orbits in a magnetic field, in our DFT code (12 atoms): 150 s on 16 vCPUs (AMD EPYC).", "r²SCAN Fermi sheets at 0 K, with their orbits in a magnetic field, in our DFT code, 2 runs (12 atoms): 48 to 136 s each on 16 vCPUs (Intel Xeon).", "PBEsol Fermi sheets at 295 K, with their orbits in a magnetic field, in our DFT code (12 atoms): 347 s on 16 vCPUs (Intel Xeon).", "LAK Fermi sheets at 295 K, with their orbits in a magnetic field, in our DFT code (12 atoms): 93 s on 16 vCPUs (AMD EPYC).", "HSE06 Fermi sheets at 295 K, with their orbits in a magnetic field, in our DFT code (12 atoms): 179 s on 16 vCPUs (Intel Xeon).", "r²SCAN with spin–orbit coupling Fermi sheets at 295 K, with their orbits in a magnetic field, in our DFT code (12 atoms): 240 s on 16 vCPUs (AMD EPYC)."]}